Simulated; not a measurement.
{"formula": "Ca2Pt2In3Sn", "space_group": "Cm", "property": "Bader charges", "method": {"name": "r²SCAN, with Bader's analysis of the density", "program": "our DFT code", "known_error": "In our tests on over 100 crystals, our DFT code's and VASP's mean charges of an element differed by 0.01 e in the median, and by about 0.3 e at most, in perchlorates, where our DFT code's match a calculation with all the electrons."}, "notes": ["Sites are numbered by element in the order of the structure's list, and are given only where an element's atoms differ by 0.05 e or more.", "A Bader charge is not an oxidation state: in a salt it's usually smaller, and in an alloy it also counts how the atoms share the space.", "Our own script averages the atoms' charges, and gives any maximum of the density on a bond between two like atoms of a non-metal or metalloid to those atoms.", "Electrons between the atoms, as in an electride, count as an atom's unless the density has a maximum there.", "The values leave out spin–orbit coupling."], "values": {"mean_charges_e": {"Ca": 1.4, "Pt": -1.58, "In": 0.12, "Sn": 0.0}, "charges_of_unlike_sites_e": {"In1": 0.1, "In2": 0.17, "In3": 0.1}, "mean_basin_volumes_Å3": {"Ca": 14.2, "Pt": 27.7, "In": 23.9, "Sn": 25.6}}, "structure": {"cell": {"a": 10.645, "b": 4.44, "c": 7.666, "beta": 90.36}, "sites": [["Ca", "2a", 0, 0, 0], ["Ca", "2a", 0.1383, 0, 0.5001], ["Pt", "2a", 0.2817, 0, 0.9941], ["Pt", "2a", 0.8557, 0, 0.5029], ["In", "2a", 0.4246, 0, 0.2983], ["In", "2a", 0.4296, 0, 0.6973], ["In", "2a", 0.7123, 0, 0.2], ["Sn", "2a", 0.713, 0, 0.8001]], "relaxed_in": "r²SCAN", "starting_structure": "a calculated one from the Open Quantum Materials Database"}, "ground_state": {"method": "r²SCAN", "program": "our DFT code", "energy_above_hull_meV_per_atom": 0, "magnetic_order": "none"}, "run_times": {"this_property": ["Our DFT code, r²SCAN single point with Bader charges (8 atoms, 540 k-points): 17 s on 16 vCPUs (AMD EPYC)."]}}